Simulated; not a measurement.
{"material": "amorphous SiO₂/largely crystalline HfO₂ with an oxide layer of 75% Sc and 25% Y", "family": "dipole layers between amorphous silica and largely crystalline hafnia", "design": {"dopant": "Y", "codopant": "Sc", "share": 75}, "added_cations_1e14_per_cm2": {"Sc": 5.44, "Y": 1.81}, "method": "Learned potentials made this structure. NEP89 quenched the two films, and PET-MAD relaxed them, and then, with every mass set to 25 u, melted the middle of the stack at 5000 K, held it at 3200 K for 4.5 ps, cooled it to 1400 K in 9 ps and then to 100 K, and relaxed it. r²SCAN at 500 eV (PAW, Γ point, dipole correction) then relaxed it for up to 12 steps, towards 0.12 eV/Å. Atoms tagged 0 stayed where the potentials put them, and those tagged 2 moved as one body. The undoped stacks' and crystalline oxides' values were calculated beforehand in the DFT code, with the same PAW files. A threshold shift is the vacuum step of a blank, which is the same stack with a layer of HfO₂, less this stack's.", "check_against_measurements": "This method missed its check: for six elements, differences between mean shifts were 0.32 V off, where 0.25 was allowed and predicting no change gives 0.44. That supports a large change's direction, and not its size. The other quantities are unchecked. Measured with Sc alone, in other stacks: −0.05 V for a whole film of its oxide, with fixed charge taken out (Adachi et al., ECS Transactions 11(4), 157, 2007). Measured with Y alone, in other stacks: −0.14 V for 0.1 nm of its oxide, and −0.22 V for 0.7 nm (Zheng et al., IEEE Transactions on Electron Devices, 2022).", "limits": "There is no silicon channel, gate metal or fixed charge, and the layer was put at the interface by hand. The potentials have no explicit long-range electrostatics. PET-MAD's energies favour large dipoles more than r²SCAN's do, so it probably exaggerates differences between layers. The slab's free faces can set its gap. The melt's height is fixed by an assumed volume for each oxide, which the added thickness mostly repeats.", "note": "This is one small glass. Its step scatters from glass to glass by 0.6 to 1.2 V, depending on the layer, so only the mean of many is a prediction. A state's shares are as the DFT code divides it among the atoms, and another division would give other shares.", "zero_of_the_shifts": "The blank only adds HfO₂ to HfO₂, which should shift nothing, yet its vacuum step lies 0.26 ± 0.05 V from that of the stack with no layer, for an unknown cause. So the zero of these shifts is unsure by about that much, and those from the blank were mostly more negative than the measured ones. This layer's mean shift is negative from the blank and positive from the stack with no layer, so the calculation doesn't show which way it moves a threshold.", "threshold_shift_of_all_cells_V": {"mean": -0.136, "standard_error": 0.066, "cells": 128, "mean_from_the_stack_with_no_layer": 0.129}, "r2SCAN": {"vacuum_step_hafnia_less_silica_eV": -1.1, "slab_gap_eV": 4.082, "highest_filled_state_shares": {"O": 0.96, "Si": 0.0, "Hf": 0.03, "Sc": 0.01, "Y": 0.0}, "lowest_empty_state_shares": {"O": 0.41, "Si": 0.0, "Hf": 0.59, "Sc": 0.0, "Y": 0.0}, "threshold_shift_V": -0.288, "largest_force_left_eV_per_angstrom": 0.099, "dopants": {"Sc": {"effective_coordination_number": 4.45, "oxygen_bond_angstrom": 2.049, "share_of_its_oxygens_on_Si": 0.44, "share_of_its_oxygens_on_Hf": 0.6}, "Y": {"effective_coordination_number": 6.22, "oxygen_bond_angstrom": 2.305, "share_of_its_oxygens_on_Si": 0.25, "share_of_its_oxygens_on_Hf": 0.92}}, "Si_O_Si_bridges": 42, "oxygens_on_one_Si": 12, "O_O_bonds": 0}, "structure_from_the_learned_potentials": {"cell_angstrom": [10.5, 10.5, 29.0], "elements": "O O O Si O O Si Si O O O O O O Si O O Si Si O O O Si O O Si Si Si Si O O O Si Si O O O O O O O O O Si O Si O O O O O O Si Si Si O Si O Si O Si O O Si O Si Si O O O O O O O Hf O O O Hf O O O Hf O O O O Hf Hf Hf O Hf Hf Hf O Hf Hf O Hf O Hf Hf O O O Hf Hf O O O O O Hf O O O Hf O O O Hf Hf O Hf O Hf Hf O O O O O O O O O Hf O O O O O O O O O O Sc O O O Sc Y Sc O O Y Sc O O O Sc Sc O", "tags": "00101011101100111000011000001111010101111000110011001100011111110000110021212221121112122211212111211121221221111212221222212111111222112222121211111111111111111111", "positions_angstrom": [[1.993, 1.491, 8.924], [4.124, 2.274, 7.527], [2.324, 8.08, 12.386], [9.264, 4.665, 6.003], [8.831, 9.872, 10.669], [5.684, 2.677, 5.496], [5.506, 10.369, 9.437], [3.708, 3.761, 11.312], [8.864, 3.186, 9.658], [8.797, 4.752, 7.558], [7.228, 8.65, 12.521], [0.934, 5.629, 9.597], [2.145, 7.383, 7.987], [10.11, 0.345, 8.68], [6.51, 5.046, 10.886], [10.404, 8.638, 13.007], [3.541, 3.53, 9.734], [0.971, 0.713, 7.917], [4.201, 2.12, 5.922], [4.209, 0.537, 5.559], [8.827, 8.846, 6.013], [3.736, 2.397, 12.161], [8.552, 0.083, 9.294], [0.707, 1.694, 6.634], [6.186, 9.282, 5.992], [2.077, 8.446, 6.755], [9.853, 7.606, 6.322], [4.667, 9.713, 6.38], [4.419, 0.916, 11.988], [4.796, 7.998, 12.513], [8.719, 1.998, 12.056], [6.696, 4.639, 9.308], [0.854, 7.152, 8.952], [8.919, 3.345, 11.28], [7.365, 2.613, 7.627], [5.1, 4.554, 11.502], [4.688, 10.034, 7.969], [5.813, 8.944, 10.197], [0.418, 6.334, 12.067], [0.763, 8.142, 10.253], [5.322, 3.327, 18.438], [10.065, 7.369, 7.949], [2.804, 2.816, 5.348], [7.881, 3.848, 8.544], [4.405, 0.634, 10.358], [1.655, 2.719, 16.615], [1.689, 9.894, 7.359], [1.978, 3.761, 7.625], [10.441, 3.933, 11.599], [6.555, 6.636, 11.018], [3.549, 8.567, 6.079], [7.71, 10.076, 8.016], [3.53, 8.782, 13.197], [0.954, 5.137, 11.134], [2.926, 2.761, 8.494], [8.186, 3.61, 5.33], [1.425, 3.113, 6.24], [6.938, 0.759, 9.809], [7.654, 8.654, 14.097], [8.335, 10.161, 14.222], [6.044, 8.056, 11.524], [1.87, 3.77, 15.408], [5.902, 0.795, 12.573], [0.806, 7.935, 11.891], [9.304, 6.249, 5.586], [7.235, 2.443, 6.004], [7.643, 9.903, 6.405], [7.726, 0.898, 5.714], [7.787, 4.446, 11.681], [2.385, 4.634, 11.748], [0.268, 4.088, 5.67], [0.856, 7.983, 5.771], [8.255, 4.902, 23.618], [4.462, 8.24, 20.03], [1.711, 3.149, 23.242], [10.133, 4.918, 20.006], [8.253, 1.402, 23.613], [0.239, 10.15, 21.856], [9.626, 8.399, 22.143], [4.57, 1.488, 20.078], [6.484, 8.569, 15.227], [0.237, 3.151, 21.854], [6.649, 6.814, 19.755], [4.268, 5.683, 16.041], [3.823, 4.983, 19.986], [2.962, 10.157, 21.658], [3.048, 10.253, 18.773], [1.711, 10.15, 23.244], [1.712, 6.648, 23.237], [6.962, 6.65, 23.245], [1.626, 2.0, 19.611], [3.44, 3.064, 19.433], [4.378, 8.402, 22.14], [5.151, 10.094, 19.196], [3.006, 8.402, 23.61], [8.454, 9.997, 19.247], [10.407, 6.808, 18.989], [1.57, 1.166, 16.185], [6.958, 3.149, 23.242], [0.527, 9.998, 18.116], [6.803, 2.99, 19.7], [8.508, 3.382, 16.403], [0.563, 1.401, 23.67], [6.647, 2.553, 16.039], [3.006, 4.899, 23.608], [9.625, 1.4, 22.142], [10.348, 3.032, 19.345], [5.814, 8.404, 23.67], [5.487, 3.149, 21.852], [5.843, 6.977, 17.927], [9.029, 1.392, 16.149], [10.178, 7.097, 16.928], [10.335, 0.599, 14.937], [2.964, 6.652, 21.654], [3.553, 8.614, 14.797], [5.49, 6.652, 21.856], [4.373, 1.399, 22.142], [0.564, 4.903, 23.668], [1.641, 5.734, 18.365], [8.213, 10.15, 21.659], [6.961, 10.15, 23.242], [9.623, 4.9, 22.143], [8.256, 8.4, 23.616], [0.091, 7.602, 14.886], [0.565, 8.397, 23.668], [3.06, 6.874, 19.343], [1.363, 10.249, 19.801], [8.417, 3.196, 18.544], [0.414, 2.009, 13.823], [9.656, 1.192, 20.021], [9.663, 8.551, 20.046], [8.212, 6.65, 21.66], [0.24, 6.649, 21.848], [5.813, 4.9, 23.667], [0.786, 9.349, 15.442], [5.171, 9.826, 17.243], [4.376, 4.9, 22.138], [5.812, 1.399, 23.668], [2.959, 3.146, 21.655], [3.004, 1.402, 23.618], [2.987, 7.745, 17.375], [8.209, 3.154, 21.658], [6.843, 8.903, 19.76], [5.492, 10.151, 21.849], [1.322, 6.138, 14.719], [8.213, 9.419, 17.375], [3.48, 10.355, 12.773], [2.15, 9.727, 16.959], [8.383, 6.642, 18.831], [8.592, 7.423, 14.585], [7.296, 5.021, 16.556], [4.7, 7.821, 16.312], [7.873, 7.159, 16.787], [7.744, 0.338, 12.054], [6.881, 0.885, 18.991], [1.538, 8.041, 19.782], [6.963, 0.308, 16.242], [5.528, 4.191, 16.642], [0.249, 3.182, 17.376], [9.446, 4.234, 14.914], [6.63, 4.874, 20.175], [2.33, 5.632, 16.366], [0.531, 3.986, 13.92], [2.939, 3.159, 17.504]]}, "structure_after_r2SCAN": {"cell_angstrom": [10.5, 10.5, 29.0], "elements": "O O O Si O O Si Si O O O O O O Si O O Si Si O O O Si O O Si Si Si Si O O O Si Si O O O O O O O O O Si O Si O O O O O O Si Si Si O Si O Si O Si O O Si O Si Si O O O O O O O Hf O O O Hf O O O Hf O O O O Hf Hf Hf O Hf Hf Hf O Hf Hf O Hf O Hf Hf O O O Hf Hf O O O O O Hf O O O Hf O O O Hf Hf O Hf O Hf Hf O O O O O O O O O Hf O O O O O O O O O O Sc O O O Sc Y Sc O O Y Sc O O O Sc Sc O", "tags": "00101011101100111000011000001111010101111000110011001100011111110000110021212221121112122211212111211121221221111212221222212111111222112222121211111111111111111111", "positions_angstrom": [[1.993, 1.491, 8.924], [4.124, 2.274, 7.527], [2.344, 8.082, 12.305], [9.264, 4.665, 6.003], [8.843, 9.947, 10.674], [5.684, 2.677, 5.496], [5.52, 10.444, 9.403], [3.685, 3.809, 11.299], [8.83, 3.186, 9.68], [8.797, 4.752, 7.558], [7.252, 8.683, 12.428], [0.921, 5.632, 9.571], [2.145, 7.383, 7.987], [10.11, 0.345, 8.68], [6.474, 5.104, 10.834], [10.435, 8.734, 12.926], [3.514, 3.562, 9.727], [0.971, 0.713, 7.917], [4.201, 2.12, 5.922], [4.209, 0.537, 5.559], [8.827, 8.846, 6.013], [3.745, 2.457, 12.156], [8.553, 0.112, 9.281], [0.707, 1.694, 6.634], [6.186, 9.282, 5.992], [2.077, 8.446, 6.755], [9.853, 7.606, 6.322], [4.667, 9.713, 6.38], [4.405, 0.977, 11.927], [4.808, 8.068, 12.472], [8.635, 2.102, 12.127], [6.676, 4.645, 9.275], [0.854, 7.152, 8.952], [8.867, 3.408, 11.296], [7.365, 2.613, 7.627], [5.066, 4.624, 11.469], [4.688, 10.034, 7.969], [5.81, 9.031, 10.171], [0.401, 6.386, 12.024], [0.758, 8.174, 10.209], [5.371, 3.529, 18.27], [10.065, 7.369, 7.949], [2.804, 2.816, 5.348], [7.881, 3.848, 8.544], [4.436, 0.763, 10.291], [1.721, 2.832, 16.456], [1.689, 9.894, 7.359], [1.978, 3.761, 7.625], [10.394, 3.991, 11.566], [6.496, 6.695, 10.91], [3.549, 8.567, 6.079], [7.71, 10.076, 8.016], [3.517, 8.849, 13.106], [0.922, 5.175, 11.111], [2.926, 2.761, 8.494], [8.186, 3.61, 5.33], [1.425, 3.113, 6.24], [6.961, 0.817, 9.775], [7.683, 8.714, 13.996], [8.355, 10.223, 14.104], [6.04, 8.115, 11.468], [1.956, 3.865, 15.239], [5.867, 0.813, 12.548], [0.813, 7.983, 11.838], [9.304, 6.249, 5.586], [7.235, 2.443, 6.004], [7.643, 9.903, 6.405], [7.726, 0.898, 5.714], [7.754, 4.544, 11.649], [2.338, 4.648, 11.744], [0.268, 4.088, 5.67], [0.856, 7.983, 5.771], [8.271, 5.092, 23.441], [4.47, 8.421, 19.857], [1.727, 3.339, 23.065], [10.145, 5.085, 19.841], [8.269, 1.593, 23.437], [0.256, 10.34, 21.68], [9.642, 8.59, 21.966], [4.603, 1.673, 19.9], [6.502, 8.646, 15.105], [0.254, 3.342, 21.678], [6.662, 6.987, 19.607], [4.308, 5.826, 15.883], [3.88, 5.173, 19.828], [2.978, 10.347, 21.482], [3.06, 10.414, 18.611], [1.728, 10.34, 23.067], [1.728, 6.839, 23.061], [6.978, 6.84, 23.069], [1.664, 2.185, 19.439], [3.492, 3.256, 19.268], [4.394, 8.592, 21.964], [5.163, 10.266, 19.017], [3.022, 8.592, 23.433], [8.46, 10.17, 19.068], [10.426, 6.976, 18.853], [1.63, 1.28, 16.033], [6.974, 3.339, 23.066], [0.549, 10.164, 17.943], [6.851, 3.183, 19.519], [8.524, 3.493, 16.218], [0.579, 1.591, 23.493], [6.675, 2.666, 15.83], [3.022, 5.089, 23.432], [9.642, 1.59, 21.966], [10.386, 3.208, 19.161], [5.831, 8.594, 23.494], [5.504, 3.339, 21.676], [5.879, 7.133, 17.778], [9.048, 1.504, 16.002], [10.203, 7.219, 16.811], [10.376, 0.694, 14.828], [2.98, 6.842, 21.478], [3.537, 8.757, 14.706], [5.506, 6.842, 21.679], [4.389, 1.589, 21.966], [0.581, 5.093, 23.491], [1.669, 5.862, 18.253], [8.23, 10.34, 21.482], [6.977, 10.34, 23.066], [9.64, 5.091, 21.966], [8.272, 8.59, 23.439], [0.115, 7.689, 14.802], [0.581, 8.588, 23.492], [3.064, 7.047, 19.202], [1.364, 10.455, 19.622], [8.459, 3.367, 18.354], [0.469, 2.068, 13.684], [9.686, 1.371, 19.838], [9.673, 8.738, 19.877], [8.228, 6.84, 21.483], [0.256, 6.84, 21.672], [5.83, 5.09, 23.49], [0.81, 9.439, 15.337], [5.167, 9.956, 17.077], [4.393, 5.09, 21.962], [5.828, 1.59, 23.492], [2.975, 3.336, 21.478], [3.02, 1.592, 23.441], [3.013, 7.863, 17.232], [8.226, 3.344, 21.482], [6.852, 9.085, 19.607], [5.508, 10.341, 21.673], [1.384, 6.269, 14.633], [8.219, 9.531, 17.22], [3.423, 10.399, 12.617], [2.21, 9.84, 16.801], [8.403, 6.813, 18.704], [8.621, 7.488, 14.475], [7.308, 5.133, 16.372], [4.733, 7.92, 16.171], [7.881, 7.268, 16.662], [7.733, 0.398, 12.034], [6.897, 1.05, 18.74], [1.541, 8.214, 19.614], [6.967, 0.43, 16.099], [5.551, 4.291, 16.42], [0.316, 3.307, 17.2], [9.51, 4.345, 14.768], [6.673, 5.045, 20.03], [2.376, 5.734, 16.254], [0.598, 4.038, 13.794], [2.996, 3.303, 17.343]]}, "run_times": ["melt and quench of 2 cells with the learned potential PET-MAD, 64 runs (164 atoms): 3,015 to 5,520 s each on 4 vCPUs (AMD EPYC, Intel Xeon).", "r²SCAN relaxation, 128 runs (164 atoms): 101 to 997 s each on 16 vCPUs (AMD EPYC, Intel Xeon).", "HSE06 single point, 4 runs (164 atoms): 421 to 898 s each on 16 vCPUs (AMD EPYC, Intel Xeon)."]}